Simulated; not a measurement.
{"formula": "Sr2Au6InGa", "space_group": "C2/m", "property": "optical response and colour of a metal", "method": {"name": "r²SCAN", "program": "dft", "known_error": "In our tests on 21 metals, its reflectance near 633 nm missed the measured one by 4 percentage points in the median, but by 19 to 28 in copper, TiN and AuAl₂, and in an earlier test by 38 in VN."}, "notes": ["The spectrum is that of independent particles, without local fields or spin–orbit coupling. The free electrons' damping isn't calculated, but taken as 0.1 eV. The transitions between bands are smeared by 0.1 eV, and their lifetimes, which would smooth peaks and dips, are left out.", "A reflectance is a flat surface's at normal incidence, and the colour is that of its mirror reflection in daylight. They and ε are means over polarisations. The film is free-standing and has that mean ε, and the sunlight is AM1.5G. The sphere is far smaller than the wavelength, and a value for a range is a mean over photon energy. The dip is the lowest clear local minimum from 390 to 750 nm, and its place is only rough.", "r²SCAN puts the filled d bands of Au too high, so any transitions from them begin too low, in a true metal by some tenths of an eV.", "The lowest plasmon is taken as the first energy at which ε₁ rises through zero with an ε₂ under 2, or under 5 if that zero is sharp."], "structure": {"cell": {"a": 12.876, "b": 5.647, "c": 9.011, "beta": 132.58}, "sites": [["Sr", "4i", 0.2518, 0, 0.7936], ["Au", "4i", 0.2528, 0, 0.3982], ["Au", "8j", -0.0001, 0.2508, 0.7395], ["In", "2a", 0, 0, 0], ["Ga", "2d", 0, 0.5, 0.5]], "relaxed_in": "r²SCAN", "starting_structure": "a calculated one from the Alexandria database"}, "values": {"unscreened_plasma_energy_of_free_electrons_eV": 4.17, "least_unscreened_plasma_energy_over_polarisations_eV": 2.89, "polarisation_of_plasmon_and_onset": "in the direction in which the crystal conducts best", "lowest_plasmon_eV": null, "interband_onset_eV": null, "reflectance_percent": {"450 nm": 67, "550 nm": 61, "633 nm": 68, "650 nm": 70}, "permittivity_at_633_nm": {"ε1": -10, "ε2": 13}, "dip_in_reflectance": {"wavelength_nm": 560, "reflectance_percent": 61}, "interband_ε2": {"0.5 eV": 99, "0.75 eV": 42, "1 eV": 32, "1.25 eV": 31, "1.5 eV": 21, "2 eV": 12, "3 eV": 4.8, "5 eV": 4.6}, "plasmonic_quality_−ε1/ε2_at_633_nm": 0.78, "colour_CIELAB": {"L*": 84, "a*": 3, "b*": -3, "C*": 4}, "sunlight_absorbed_by_an_opaque_piece_percent": 30, "daylight_through_a_10_nm_film_percent": 31, "width_of_hyperbolic_range_eV": 0.0, "absorption_of_a_small_sphere_in_water_um2_per_um3": {"400 to 700 nm": 27, "700 to 1350 nm": 3.8}, "mean_interband_ε2_from_800_to_2500_nm": 39}, "ground_state": {"method": "r²SCAN", "program": "dft", "energy_above_hull_meV_per_atom": 90, "magnetic_order": "none"}, "notes_on_the_results": {"notes": ["The free electrons' plasma energy is 4.17 eV (4.9 along c, 4.4 along b and 2.9 perpendicular to the bc plane). The plasmon is given for light polarised in the direction in which the crystal conducts best. That polarisation's ε₁ first rises through zero at 4.03 eV, but with an ε₂ of 3.4 that is too damped to count as a plasmon. With such a loss a zero counts only if its width is under a fifth of its energy, and this one's width is more than that energy. That polarisation has no plasmon up to 22 eV.", "For light polarised in the direction in which the crystal conducts best, the ε₂ of the transitions between bands is already over 1 at 0.3 eV, the lowest energy that is looked at, so no onset is given.", "At 633 nm, by axis, ε is −12 + 9.8i at 26° from c, −11 + 19i at 17° from a and −8.3 + 11i along b. Depending on the polarisation, the reflectance runs from 63 to 75%, a contrast of 11 points by the unrounded values.", "Between 0.5 and 5 eV, a small sphere of it in water absorbs with its most prominent peak at 3.37 eV, where its cross-section for each volume is 86 μm² per μm³ and ε is −3.1 + 3.0i for the polarisation that absorbs most. The sphere's plasmon needs ε₁ near −3.5 and a small ε₂.", "From 3.94 eV to 5.39 eV, ε₁ is negative for one polarisation and positive for another, and that is the widest of several such stretches. But to count as hyperbolic it has to be larger in size than ε₂ in both, and no such range is 0.05 eV wide. Within that stretch it comes nearest at 4.48 eV, where ε is −1.1 + 4.3i along b and 0.50 + 4.2i at 8° from c."]}, "run_times": {"this_property": ["r²SCAN single point with independent-particle optics (10 atoms, 256 k-points, 128-point k-mesh for the optics, 160 bands, k·p interpolation between the k-points): 26 s on 16 vCPUs (AMD EPYC)."]}}